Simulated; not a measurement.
{"formula": "MgNiGa4O8", "space_group": "R3m", "property": "band gap and magnetic moments under pressure", "method": {"name": "r²SCAN+U (U = 2.4 eV on Ni), from cells of slightly less and more volume with the shape and atoms relaxed, at 0 K", "program": "dft", "known_error": "In our tests of r²SCAN on nine mostly stiff crystals without moments, the gap's dE/d ln V was on average 1.0 eV from the measured one and its dE/dP 7 meV per GPa, though a soft crystal's error per GPa can be many times that, and those tests say nothing of a magnet's slopes."}, "notes": ["The remaining notes are on the crystal's structure and ground state.", "In our tests on oxides of divalent Mn or Ni, the gap in r²SCAN with a U was mostly too narrow, by up to 1.8 eV.", "r²SCAN+U can choose the wrong magnetic order, or give one to a crystal that really has none."], "structure": {"cell": {"a": 5.879, "c": 14.365}, "sites": [["Mg", "3a", 0, 0, 0], ["Ni", "3a", 0, 0, 0.3761], ["Ga", "3a", 0, 0, 0.7567], ["Ga", "9b", 0.1628, 0.8372, 0.2121], ["O", "3a", 0, 0, 0.136], ["O", "3a", 0, 0, 0.6229], ["O", "9b", 0.1585, 0.8415, 0.4672], ["O", "9b", 0.1788, 0.8212, 0.9533]], "relaxed_in": "r²SCAN+U (U = 2.4 eV on Ni)", "starting_structure": "a calculated one from the Alexandria database"}, "values": {"gap_slope_with_pressure_meV_per_GPa": 26.1, "gap_slope_with_log_volume_eV": -5.08, "least_direct_gap_slope_with_log_volume_eV": -5.07, "log_moment_slope_with_log_volume": 0.01, "hydrostatic_bulk_modulus_GPa": 194}, "ground_state": {"method": "r²SCAN+U", "program": "dft", "energy_above_hull_meV_per_atom": 30, "band_gap_eV": 2.23, "magnetic_order": "antiferromagnetic"}, "notes_on_the_results": {"notes": ["With 2% less and more volume (steps of 0.02 in ln V), and the shape and atoms relaxed, in the same magnetic order, the pressure changes by +4.06 and −3.72 GPa, which is a bulk modulus of 194 GPa. Each 1% of volume changes a by 0.33% and c by 0.35%.", "The r²SCAN+U gap changes by +102 meV when squeezed and by −101 meV when stretched, so dE/d ln V is −5.08 eV and dE/dP is 26.1 meV per GPa.", "The gap stays direct, so the least direct gap has nearly the same slope.", "The integral of the spin density's size, which is 0.15 μB per atom, changes by −0.01% when squeezed and by +0.01% when stretched, so d ln m/d ln V is 0.01."]}, "run_times": {"this_property": ["r²SCAN+U relaxation in a fixed cell, 5 runs (28 atoms, 196 k-points, spin-polarised): from 30 s (1 step) to 53 s (3 steps) on 16 vCPUs (AMD EPYC), summing to 3.6 min.", "r²SCAN+U single point with band energies, 3 runs (28 atoms, 196 k-points, bands at 20 k-points, spin-polarised): 21 to 28 s each on 16 vCPUs (AMD EPYC), summing to 74 s.", "Together these used 78 vCPU-minutes."]}}